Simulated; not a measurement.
{"film": "amorphous SiO₂", "guest": "Rh", "charge": "0", "method": "Plane-wave PAW DFT in our DFT code, at Γ, in fixed periodic cells with one added atom of the guest. Many starts were proposed by a learned potential, and r²SCAN found every structure here, with a cutoff of 330 eV, coarse grids and a held total spin. Energies are single points at those structures, with a free spin and the program's search for lower electronic states, in r²SCAN, r²SCAN+rVV10 and PBEsol at 570 eV, and in HSE06 and DD-PBE0 at 510 eV. (The cutoffs are smooth, and the program's warnings quote their upper ends, 10% higher.) Another method may prefer another site, spin or path than r²SCAN's. DD-PBE0 is PBE0 with 1/ε∞ of exact exchange, here 0.47. A full shell with a wide gap was tested for a magnetic state only in r²SCAN. There is no spin–orbit coupling, and no thermal or zero-point term. A cell's highest filled and lowest empty Kohn–Sham levels are given where they lie at the guest, shifted for its images, which can put them outside the gap.", "cells": "The film is modelled by 6 periodic cells, with no surface, which were chosen from 12 for a low energy, a wide gap and few dangling bonds. First the learned potential PET-MAD-S 1.6 quenched them from the melt at a median rate of about 80 K/ps, with springs to keep hot anions from pairing. r²SCAN, in an earlier build of our DFT code, then aged each by keeping whichever of over 100 local disturbances lowered it, and r²SCAN+rVV10 relaxed it to zero stress. This record uses 4 of them.", "check_against_measurements": "This film and charge haven't been checked. In the method's main check, which it missed, singly charged ions' barriers in SiO₂ and As₂Se₃ were about a quarter too low. Six looser comparisons were from 56% too low to 31% too high, and four disputed or doubtful measurements were missed by factors of 2 to 9.", "known_errors": "Cells' barriers scatter by a median 21% of their mean. A missed chain leaves a barrier too high, and a missed site too low. Searched twice as hard from another seed, 11 barriers under 2.8 eV moved by a mean of 7% (37% at worst). Higher ones are usually too high: 11 moved by a mean of 12% (39% at worst), mostly downwards. The RPA, at r²SCAN's structures, differed from 113 full shells' barriers by a mean of 4%, and VASP's r²SCAN from 14 barriers by 1%. In cells four times as large, 9 barriers at charge +1 moved by a mean of 1.4%, and 3 other saddles weren't found again. Real films have rarer and deeper traps, and other defects, than a few small cells do.", "film_alone": {"atoms_in_a_cell": {"O": 72, "Si": 36}, "density_g_per_cm3": 2.24, "r²SCAN_permittivity_at_Γ_as_a_median_of_three_cells": {"static": 3.82, "optical": 2.14}, "gap_at_Γ_eV": {"r²SCAN": 6.39, "r²SCAN+rVV10": 6.27, "PBEsol": 5.66, "HSE06": 7.5, "DD-PBE0": 10.58}}, "definitions": "A cell's barrier is the highest top on the lowest chain of hops found that takes the guest from its lowest site to a site at least 10 Å away, and counts from the lowest site. The search, in r²SCAN, pulled the guest from the low sites in many directions, ran elastic bands between some of them, converged the saddles that mattered, and relaxed to both sides of each. The other methods were run only at the first site and r²SCAN's one or two highest tops, so they can miss their own highest. It's that atom's own barrier, with no field and no other defect. The charge is the whole cell's, and the barrier has no correction for its images. The film's strain energy is that of its atoms as they stand, with the guest taken away, over the untouched film. Its lasting change compares the last site with the first, each emptied and relaxed. Two of the film's atoms count as bonded up to 0.33 Å over their covalent radii's sum, unless both are Si, Ge, B or P and they share two or more N, O or C neighbours. A bond is listed as broken or made only if their distance also changes by over 0.5 Å, and a metal's contacts with metals, Si or Ge aren't listed.", "this_charge's_mean_energy_over_the_stablest_at_mid-gap_eV": {"r²SCAN": 0.16, "HSE06": 0.6}, "mean_barrier_eV": {"r²SCAN": 1.16, "r²SCAN+rVV10": 1.17, "PBEsol": 1.33, "HSE06": 1.05, "DD-PBE0": 0.97}, "methods_spread_percent_of_r²SCAN's": 31, "methods_agree_on_the_cells'_order": false, "rates": {"about": "log₁₀ of the rate a second of such a move, from each method's mean barrier, with an assumed prefactor of 10¹³ a second, no field, and the film and the charge unchanged. An error of 0.2 eV is 1.5 powers of ten at 400 °C.", "100 °C": {"r²SCAN": -2.7, "r²SCAN+rVV10": -2.8, "PBEsol": -5.0, "HSE06": -1.2, "DD-PBE0": -0.1, "r²SCAN's_slowest_and_fastest_cells": [-4.3, -0.7]}, "400 °C": {"r²SCAN": 4.3, "r²SCAN+rVV10": 4.2, "PBEsol": 3.0, "HSE06": 5.1, "DD-PBE0": 5.7, "r²SCAN's_slowest_and_fastest_cells": [3.4, 5.4]}}, "by_cell": {"cell 1": {"search": "180 pulls and 7 bands met 115 sites and 25 converged saddles, in 6,119 force calls, of which the last 3,906 gained little or nothing.", "barrier_eV": {"r²SCAN": 1.14, "r²SCAN+rVV10": 1.16, "PBEsol": 1.38, "HSE06": 0.97, "DD-PBE0": 0.89}, "r²SCAN": {"lowest_site": {"film's_bonds_changed": "none", "neighbours_Å": "O 2.04, O 2.20, Si 2.27, O 2.58", "guest's_Bader_charge_e": 0.02, "cell's_moment_μB": 1.0, "guest's_Hirshfeld_moment_μB": 0.93, "highest_filled_level": {"over_the_film's_valence_edge_eV": 2.85, "share_on_the_guest": 0.83}, "lowest_empty_level": {"over_the_film's_valence_edge_eV": 4.41, "share_on_the_guest": 0.82}, "film's_strain_energy_eV": 2.41, "atoms_within_3.6_Å_of_the_guest_xyz": "O -0.98 0.23 1.78; O 0.93 0.23 -1.98; Si 0.32 1.65 1.51; O -1.28 1.46 -1.69; Si 0.19 1.66 -2.33; O 1.65 2.50 0.96; O -2.33 -0.96 -2.03; O -0.82 2.82 1.39; Si -1.19 -0.84 2.96; Si -2.66 0.61 -1.88; O 1.06 2.81 -1.64; O 2.63 -1.66 -1.46; Si 2.07 -0.73 -2.65; O 0.76 1.50 3.08"}, "highest_top": {"distance_from_the_lowest_site_Å": 2.8, "film's_bonds_changed_since_then": "none", "neighbours_Å": "O 2.27, Si 2.55, O 2.67", "guest's_Bader_charge_e": 0.1, "cell's_moment_μB": 1.0, "guest's_Hirshfeld_moment_μB": 1.04, "highest_filled_level": {"over_the_film's_valence_edge_eV": 4.31, "share_on_the_guest": 0.84}, "lowest_empty_level": {"over_the_film's_valence_edge_eV": 5.53, "share_on_the_guest": 0.82}, "film's_strain_energy_eV": 0.44, "atoms_within_3.6_Å_of_the_guest_xyz": "O -1.88 -1.12 -0.61; Si -1.93 0.19 -1.65; O -2.00 1.59 -0.79; O 2.86 0.79 -0.29; O -0.90 0.13 -2.91; O 1.20 2.71 -0.77; Si 2.32 1.78 -1.46; O 1.69 1.04 -2.73; Si 0.66 -0.04 -3.32; O 1.43 -3.09 -0.88; O 1.29 -1.48 -2.96; Si -2.83 -2.15 0.21"}, "hops": [{"top_eV": 0.93, "neighbours_at_the_top_Å": "O 2.07, O 2.30, O 2.41", "next_site_eV": 0.5, "neighbours_there_Å": "O 2.13, O 2.18, Si 2.34", "guest_moves_Å": 1.4, "film's_largest_move_Å": 0.8}, {"top_eV": 1.14, "neighbours_at_the_top_Å": "O 2.27, Si 2.55, O 2.67", "next_site_eV": 0.69, "neighbours_there_Å": "O 2.15, O 2.30, Si 2.41, O 2.51", "guest_moves_Å": 5.7, "film's_largest_move_Å": 0.5, "lesser_sites_passed": 5}, {"top_eV": 0.93, "neighbours_at_the_top_Å": "O 2.21, O 2.49, O 2.57", "next_site_eV": 0.22, "neighbours_there_Å": "O 2.12, Si 2.32, O 2.33", "guest_moves_Å": 1.9, "film's_largest_move_Å": 0.5, "lesser_sites_passed": 1}, {"top_eV": 1.02, "neighbours_at_the_top_Å": "O 2.24, O 2.24, Si 2.44, O 2.52", "next_site_eV": 0.67, "neighbours_there_Å": "O 2.14, O 2.25, Si 2.35", "guest_moves_Å": 3.0, "film's_largest_move_Å": 0.7, "lesser_sites_passed": 3}, {"top_eV": 1.04, "neighbours_at_the_top_Å": "O 2.14, O 2.40", "next_site_eV": 0.44, "neighbours_there_Å": "O 2.12, O 2.28, Si 2.36, O 2.45", "guest_moves_Å": 1.5, "film's_largest_move_Å": 0.4}, {"top_eV": 0.91, "neighbours_at_the_top_Å": "Si 2.33, O 2.38, O 2.42, O 2.45", "next_site_eV": 0.62, "neighbours_there_Å": "O 2.15, O 2.19, Si 2.38", "guest_moves_Å": 1.6, "film's_largest_move_Å": 0.2}], "film's_bonds_changed_at_the_end": "none", "lasting_change_in_the_film_eV": 0.0}}, "cell 2": {"search": "453 pulls and 15 bands met 165 sites and 61 converged saddles, in 13,954 force calls, of which the last 4,069 gained little or nothing.", "barrier_eV": {"r²SCAN": 1.22, "r²SCAN+rVV10": 1.25, "PBEsol": 1.12, "HSE06": 1.08, "DD-PBE0": 1.02}, "r²SCAN": {"lowest_site": {"film's_bonds_changed": {"broken": {"Si–O": 1}}, "neighbours_Å": "O 2.01, Si 2.21, O 2.41", "guest's_Bader_charge_e": 0.04, "cell's_moment_μB": 1.0, "guest's_Hirshfeld_moment_μB": 0.93, "highest_filled_level": {"over_the_film's_valence_edge_eV": 2.53, "share_on_the_guest": 0.74}, "lowest_empty_level": {"over_the_film's_valence_edge_eV": 4.0, "share_on_the_guest": 0.83}, "film's_strain_energy_eV": 4.36, "atoms_within_3.6_Å_of_the_guest_xyz": "O -0.34 -0.51 -1.92; Si -1.20 1.69 -0.77; O -0.08 0.94 2.22; O -0.20 -2.52 1.26; O -1.57 2.46 0.65; Si -1.61 1.58 2.01; O -2.41 -1.85 -0.04; O 2.02 -0.50 2.30; O -2.65 1.16 -1.28; O 2.68 -0.26 -1.81; O 2.40 2.14 -0.72; Si -0.42 -1.87 -2.71; O -0.59 2.73 -1.88; O -2.73 0.42 1.99; Si 0.92 0.19 3.28; Si -1.82 -2.72 1.19"}, "highest_top": {"distance_from_the_lowest_site_Å": 5.2, "film's_bonds_changed_since_then": {"made": {"Si–O": 1}}, "neighbours_Å": "O 2.22, Si 2.24, O 2.48", "guest's_Bader_charge_e": 0.04, "cell's_moment_μB": 1.0, "guest's_Hirshfeld_moment_μB": 0.98, "highest_filled_level": {"over_the_film's_valence_edge_eV": 3.41, "share_on_the_guest": 0.83}, "lowest_empty_level": {"over_the_film's_valence_edge_eV": 4.87, "share_on_the_guest": 0.84}, "film's_strain_energy_eV": 1.75, "atoms_within_3.6_Å_of_the_guest_xyz": "O 1.81 -0.11 -1.28; Si 2.16 -0.36 0.49; O 0.34 2.09 -1.29; O -1.92 -0.12 -1.89; O 1.54 -1.04 1.95; O -1.46 -2.36 -0.38; Si 1.32 1.12 -2.24; O -1.67 2.25 0.52; Si -1.08 2.81 -0.89; O -0.84 -2.24 2.12; Si -2.37 -1.62 -1.51; O 3.05 1.00 0.86; Si 0.74 -2.32 2.51"}, "hops": [{"top_eV": 0.5, "neighbours_at_the_top_Å": "Si 2.27, O 2.31, O 2.39, O 2.44", "next_site_eV": 0.09, "neighbours_there_Å": "O 1.95, Si 2.21, O 2.22", "guest_moves_Å": 1.8, "film's_largest_move_Å": 1.1, "lesser_sites_passed": 2}, {"top_eV": 1.1, "neighbours_at_the_top_Å": "O 2.06, O 2.20, Si 2.34", "next_site_eV": 0.04, "neighbours_there_Å": "O 2.00, Si 2.19, O 2.20", "guest_moves_Å": 1.9, "film's_largest_move_Å": 1.8, "lesser_sites_passed": 1}, {"top_eV": 1.06, "neighbours_at_the_top_Å": "O 2.11, O 2.35, O 2.42", "next_site_eV": 0.62, "neighbours_there_Å": "O 2.07, O 2.31, Si 2.34, O 2.68", "guest_moves_Å": 3.2, "film's_largest_move_Å": 1.2, "lesser_sites_passed": 4}, {"top_eV": 1.22, "neighbours_at_the_top_Å": "O 2.22, Si 2.24, O 2.48", "next_site_eV": 0.7, "neighbours_there_Å": "O 2.22, O 2.42, Si 2.47, O 2.48", "guest_moves_Å": 3.7, "film's_largest_move_Å": 0.4, "lesser_sites_passed": 1}, {"top_eV": 1.17, "neighbours_at_the_top_Å": "O 2.23, O 2.39, Si 2.41, O 2.66", "next_site_eV": 0.3, "neighbours_there_Å": "O 1.95, O 2.24, Si 2.26", "guest_moves_Å": 5.4, "film's_largest_move_Å": 1.4, "lesser_sites_passed": 4}, {"top_eV": 1.2, "neighbours_at_the_top_Å": "O 2.31, Si 2.36, O 2.42, O 2.49", "next_site_eV": 0.04, "neighbours_there_Å": "O 2.00, Si 2.19, O 2.20", "guest_moves_Å": 3.5, "film's_largest_move_Å": 1.2, "lesser_sites_passed": 2}], "film's_bonds_changed_at_the_end": {"broken": {"Si–O": 1}, "made": {"Si–O": 1}}, "lasting_change_in_the_film_eV": 0.0}}, "cell 3": {"search": "182 pulls and 48 bands met 80 sites and 16 converged saddles, in 6,762 force calls, of which the last 4,122 gained little or nothing.", "barrier_eV": {"r²SCAN": 1.01, "r²SCAN+rVV10": 1.01, "PBEsol": 1.27, "HSE06": 0.98, "DD-PBE0": 0.89}, "r²SCAN": {"lowest_site": {"film's_bonds_changed": {"broken": {"Si–O": 1}}, "neighbours_Å": "O 2.01, Si 2.20, O 2.31, O 2.62", "guest's_Bader_charge_e": -0.01, "cell's_moment_μB": 1.0, "guest's_Hirshfeld_moment_μB": 0.9, "highest_filled_level": {"over_the_film's_valence_edge_eV": 2.72, "share_on_the_guest": 0.77}, "lowest_empty_level": {"over_the_film's_valence_edge_eV": 4.23, "share_on_the_guest": 0.81}, "film's_strain_energy_eV": 4.21, "atoms_within_3.6_Å_of_the_guest_xyz": "O -1.60 -0.54 1.09; Si -1.76 0.72 -1.10; O 1.26 1.21 -1.52; O 1.26 2.12 0.87; O 2.15 -0.16 1.84; O -1.18 1.26 -2.57; O -2.36 2.00 -0.30; Si 1.87 2.42 -0.60; Si 0.39 1.10 -2.92; Si 1.80 1.38 2.21; Si -1.54 -1.34 2.45; O 0.02 -1.52 2.87; O -0.65 -3.19 -0.08; O -2.94 -0.33 -1.43; O -1.68 2.02 2.34; O 0.83 -0.34 -3.46"}, "highest_top": {"distance_from_the_lowest_site_Å": 5.7, "film's_bonds_changed_since_then": {"made": {"Si–O": 1}}, "neighbours_Å": "O 2.32, O 2.36, O 2.47", "guest's_Bader_charge_e": 0.08, "cell's_moment_μB": 1.0, "guest's_Hirshfeld_moment_μB": 1.02, "highest_filled_level": {"over_the_film's_valence_edge_eV": 5.09, "share_on_the_guest": 0.86}, "film's_strain_energy_eV": 0.12, "atoms_within_3.6_Å_of_the_guest_xyz": "O 1.16 1.24 -1.59; O -1.52 0.14 1.80; O -0.90 -2.13 0.87; Si -2.18 -1.25 1.24; O 3.10 -0.20 -0.63; Si 0.29 -3.22 0.86; Si 0.25 2.00 -2.72; O -3.26 -0.92 0.07; Si 2.79 0.99 -1.66; O -1.09 1.18 -3.09; O 1.48 -2.66 1.81; Si -1.93 1.47 2.63"}, "hops": [{"top_eV": 1.0, "neighbours_at_the_top_Å": "O 2.38, O 2.38, O 2.51, Si 2.53", "next_site_eV": 0.74, "neighbours_there_Å": "O 2.19, Si 2.32, O 2.38", "guest_moves_Å": 2.1, "film's_largest_move_Å": 1.3}, {"top_eV": 0.94, "top_is": "the highest point of a pull or a band, as no saddle converged", "neighbours_at_the_top_Å": "O 2.41, O 2.46", "next_site_eV": 0.66, "neighbours_there_Å": "O 2.19, O 2.19", "guest_moves_Å": 3.4, "film's_largest_move_Å": 0.7, "lesser_sites_passed": 1}, {"top_eV": 1.01, "neighbours_at_the_top_Å": "O 2.32, O 2.36, O 2.47", "next_site_eV": 0.25, "neighbours_there_Å": "O 2.07, Si 2.27, O 2.28, O 2.61", "guest_moves_Å": 3.8, "film's_largest_move_Å": 0.4, "lesser_sites_passed": 3}, {"top_eV": 0.88, "neighbours_at_the_top_Å": "O 2.22, O 2.27, O 2.37", "next_site_eV": 0.75, "neighbours_there_Å": "O 2.16, O 2.31, Si 2.42, O 2.55", "guest_moves_Å": 1.1, "film's_largest_move_Å": 0.4}, {"top_eV": 0.96, "neighbours_at_the_top_Å": "O 2.30, Si 2.37, O 2.45, O 2.62", "next_site_eV": 0.6, "neighbours_there_Å": "O 2.17, O 2.24, Si 2.45, O 2.60", "guest_moves_Å": 1.7, "film's_largest_move_Å": 0.3, "lesser_sites_passed": 1}], "film's_bonds_changed_at_the_end": {"made": {"Si–O": 1}}, "lasting_change_in_the_film_eV": 0.0}}, "cell 4": {"search": "222 pulls and 24 bands met 110 sites and 25 converged saddles, in 7,856 force calls, of which the last 4,137 gained little or nothing.", "barrier_eV": {"r²SCAN": 1.28, "r²SCAN+rVV10": 1.28, "PBEsol": 1.53, "HSE06": 1.16, "DD-PBE0": 1.07}, "r²SCAN": {"lowest_site": {"film's_bonds_changed": {"broken": {"Si–O": 1}}, "neighbours_Å": "O 2.06, Si 2.18, O 2.19, O 2.59, O 2.67", "guest's_Bader_charge_e": -0.02, "cell's_moment_μB": 1.0, "guest's_Hirshfeld_moment_μB": 0.9, "highest_filled_level": {"over_the_film's_valence_edge_eV": 2.76, "share_on_the_guest": 0.73}, "lowest_empty_level": {"over_the_film's_valence_edge_eV": 4.29, "share_on_the_guest": 0.81}, "film's_strain_energy_eV": 4.65, "atoms_within_3.6_Å_of_the_guest_xyz": "O 1.45 1.45 -0.15; Si 0.78 -0.55 -1.96; O -1.35 -1.71 -0.17; O 1.57 -1.22 1.67; O -0.73 -0.02 2.57; Si 0.90 -0.14 2.73; Si 1.32 2.28 1.19; O 0.26 -2.10 -2.23; O 0.16 0.44 -3.09; O -0.21 2.88 1.27; Si -0.76 -2.84 -1.25; O 1.54 1.31 2.50; O 2.38 -0.57 -2.16; Si -2.87 -1.87 0.48; O -3.05 -0.64 1.50"}, "highest_top": {"distance_from_the_lowest_site_Å": 9.7, "film's_bonds_changed_since_then": {"made": {"Si–O": 1}}, "neighbours_Å": "O 2.28, O 2.60, O 2.66, Si 2.72, Si 2.93", "guest's_Bader_charge_e": 0.17, "cell's_moment_μB": 1.0, "guest's_Hirshfeld_moment_μB": 1.05, "highest_filled_level": {"over_the_film's_valence_edge_eV": 4.07, "share_on_the_guest": 0.89}, "lowest_empty_level": {"over_the_film's_valence_edge_eV": 5.28, "share_on_the_guest": 0.83}, "film's_strain_energy_eV": 0.62, "atoms_within_3.6_Å_of_the_guest_xyz": "O 0.43 0.12 2.23; O 0.99 -1.68 -1.72; O 2.14 -1.34 0.86; Si 1.40 -2.32 -0.28; O -0.08 1.50 -2.30; O 2.33 1.14 -1.03; Si 1.18 2.22 -1.52; Si 1.99 -0.44 2.20; O 0.29 -3.45 0.12; O 0.96 3.33 -0.33"}, "hops": [{"top_eV": 0.75, "top_is": "the highest point of a pull or a band, as no saddle converged", "neighbours_at_the_top_Å": "O 2.17, Si 2.35, O 2.56, O 2.59, O 2.61", "next_site_eV": 0.51, "neighbours_there_Å": "O 2.17, Si 2.25, O 2.26, O 2.66", "guest_moves_Å": 1.1, "film's_largest_move_Å": 1.6}, {"top_eV": 1.28, "neighbours_at_the_top_Å": "O 2.21, O 2.64", "next_site_eV": 0.57, "neighbours_there_Å": "O 2.23, Si 2.31, O 2.43, O 2.45", "guest_moves_Å": 4.8, "film's_largest_move_Å": 0.7, "lesser_sites_passed": 2}, {"top_eV": 0.86, "neighbours_at_the_top_Å": "O 2.11, O 2.27, Si 2.42", "next_site_eV": 0.34, "neighbours_there_Å": "O 2.06, O 2.15, Si 2.26", "guest_moves_Å": 1.7, "film's_largest_move_Å": 0.7, "lesser_sites_passed": 1}, {"top_eV": 0.97, "neighbours_at_the_top_Å": "O 2.06, Si 2.25, O 2.25, O 2.39", "next_site_eV": 0.79, "neighbours_there_Å": "O 2.03, O 2.10, Si 2.29", "guest_moves_Å": 2.7, "film's_largest_move_Å": 0.8, "lesser_sites_passed": 2}, {"top_eV": 1.09, "top_is": "the highest point of a pull or a band, as no saddle converged", "neighbours_at_the_top_Å": "O 2.24, Si 2.32, O 2.34, O 2.56", "next_site_eV": 0.53, "neighbours_there_Å": "O 2.25, Si 2.32, O 2.37", "guest_moves_Å": 6.6, "film's_largest_move_Å": 0.5, "lesser_sites_passed": 4}, {"top_eV": 1.28, "neighbours_at_the_top_Å": "O 2.28, O 2.60, O 2.66, Si 2.72, Si 2.93", "next_site_eV": 1.09, "neighbours_there_Å": "O 2.29, O 2.31, Si 2.32", "guest_moves_Å": 1.2, "film's_largest_move_Å": 0.7}], "film's_bonds_changed_at_the_end": {"made": {"Si–O": 1}}, "lasting_change_in_the_film_eV": 0.0}}}, "run_times": ["further relaxations at one charge, in r²SCAN at the searches' cutoff, in our DFT code, 3 runs (109 atoms): 136 to 149 s each on one H200.", "a stretch of the search for hops, in r²SCAN at the searches' cutoff, in our DFT code, 3 runs (109 atoms): 1,821 to 3,903 s each on one H200.", "single points in r²SCAN, with the search for lower states, in our DFT code, 12 runs (108 to 109 atoms): 116 to 872 s each on 8 vCPUs (AMD EPYC).", "single points in r²SCAN, then r²SCAN+rVV10, then PBEsol, with the search for lower states, in our DFT code, 12 runs (109 atoms): 162 to 338 s each on 8 vCPUs (AMD EPYC).", "single points in HSE06, then DD-PBE0, with the search for lower states, in our DFT code, 11 runs (109 atoms): 28 to 49 s each on one H200.", "relaxations of the film with the guest taken out, in r²SCAN at the searches' cutoff, in our DFT code, 4 runs (108 atoms): 130 to 184 s each on 4 vCPUs (AMD EPYC).", "further relaxations at one charge, in r²SCAN at the searches' cutoff, in our DFT code (109 atoms): 130 s on one H100.", "a stretch of the search for hops, in r²SCAN at the searches' cutoff, in our DFT code (109 atoms): 2,438 s on one H100.", "bands that could complete a lower chain, in r²SCAN at the searches' cutoff, in our DFT code (109 atoms): 45 s on one H100.", "single points in HSE06, then DD-PBE0, with the search for lower states, in our DFT code (109 atoms): 35 s on one H100."]}